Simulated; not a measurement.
{"formula": "Ta6W5Rh", "space_group": "Immm", "property": "relaxed structure and formation energy", "method": {"name": "r²SCAN", "program": "dft", "known_error": "On alloys and other crystals with few anions or none in our tests, it missed measured formation enthalpies by 0.05 eV per atom and volumes by 1.5% on average. Its competing phases and elements may have used any of our builds. Put on one zero, their energies agreed within 0.13 meV per atom in nine of ten, but about one magnetic run in fifty ended in another state."}, "notes": ["A learned potential took the relaxation's first steps, and DFT finished it. No distortion of lower symmetry was looked for, except any that an order of spins or orbitals brings, so the crystal may be unstable against one.", "The values with spin–orbit coupling rest on a further run, with no atom moved. All the others leave it out.", "The hull is built from a list of measured and predicted phases of these elements, in the same method. Most of those were relaxed by a learned potential and then loosely by DFT, which in a few left the potential's cell as it was.", "In our tests the cohesive energies of 22 transition metals missed by 0.4 eV per atom on average, and a compound carries its elements' errors in proportion.", "The states at the Fermi level are averaged over about 0.1 eV.", "A label such as Ta1 counts that element's sites, in the structure's order.", "The formation energy is relative to bcc Ta, bcc W and fcc Rh.", "Our list of phases has no other structure of this formula, so none was compared."], "values": {"formation_energy_eV_per_atom": -0.194, "energy_above_hull_meV_per_atom": 6, "cohesive_energy_eV_per_atom": 7.95, "band_gap_eV": 0.0, "states_at_fermi_level_per_eV_per_atom": 0.45, "unenhanced_sommerfeld_coefficient_mJ_per_K2_per_mol_of_atoms": 1.06, "density_g_per_cm3": 17.52, "volume_Å3_per_atom": 16.64, "magnetic_order": "none", "formation_energy_with_spin_orbit_eV_per_atom": -0.192, "band_gap_with_spin_orbit_eV": 0.0, "states_at_fermi_level_with_spin_orbit_per_eV_per_atom": 0.45, "dimensions_of_bonding": 3, "is_polar": false, "nearest_neighbours_Å": {"Ta–W": 2.77, "Ta–Rh": 2.79}, "neighbours": {"Ta1": "6 W (2 at 2.77 and 4 at 2.78 Å), 2 Rh at 2.80 Å and 6 Ta (1 at 3.19, 4 at 3.22 and 1 at 3.24 Å)", "Ta2": "7 W (4 at 2.78 and 3 at 2.79 Å), 1 Rh at 2.79 Å and 6 Ta at 3.20 to 3.23 Å", "W1": "8 Ta at 2.78 Å, 2 Rh at 3.21 Å and 4 W at 3.22 Å", "W2": "8 Ta (2 at 2.77, 4 at 2.78 and 2 at 2.79 Å) and 6 W (2 at 3.21, 2 at 3.22 and 2 at 3.23 Å)", "W3": "8 Ta (4 at 2.78 and 4 at 2.79 Å), 2 Rh at 3.21 Å and 4 W (2 at 3.21 and 2 at 3.23 Å)", "Rh": "8 Ta (4 at 2.79 and 4 at 2.80 Å) and 6 W at 3.21 Å"}, "lowest_mixture_of_other_formulas": [{"formula": "Ta2W3", "space_group": "I4/mmm", "share_of_atoms": 0.417, "formation_energy_eV_per_atom": -0.117, "structure_is_from": "our own calculations"}, {"formula": "Ta3Rh", "space_group": "Pm-3n", "share_of_atoms": 0.333, "formation_energy_eV_per_atom": -0.364, "structure_is_by_analogy": true}, {"formula": "TaW2", "space_group": "I4/mmm", "share_of_atoms": 0.25, "formation_energy_eV_per_atom": -0.119, "structure_is_from": "OQMD"}], "energy_above_that_mixture_meV_per_atom": 6}, "structure": {"cell": {"a": 4.557, "b": 6.426, "c": 13.64}, "sites": [["Ta", "4g", 0, 0.2481, 0], ["Ta", "8l", 0, 0.2511, 0.3329], ["W", "2b", 0, 0.5, 0.5], ["W", "4i", 0, 0, 0.1664], ["W", "4j", 0.5, 0, 0.3342], ["Rh", "2c", 0.5, 0.5, 0]], "relaxed_in": "r²SCAN", "before_relaxation": {"source": "a calculated one from the Alexandria database", "space_group": "Immm", "cell": {"a": 4.58, "b": 6.457, "c": 13.722}, "sites": [["Ta", "4g", 0, 0.2473, 0], ["Ta", "8l", 0, 0.2514, 0.3326], ["W", "2b", 0, 0.5, 0.5], ["W", "4i", 0, 0, 0.1665], ["W", "4j", 0.5, 0, 0.3343], ["Rh", "2c", 0.5, 0.5, 0]]}}, "notes_on_the_results": {"notes": ["The relaxed crystal is itself among the listed phases, one from Alexandria.", "No lower state came from starting with parallel spins."]}, "run_times": {"relaxation_and_ground_state": ["The learned potential PET-MAD, first guess at the structure, which DFT may not use (12 atoms): 13 s on 4 vCPUs (AMD EPYC).", "r²SCAN single point, 4 runs (12 atoms): from 11 s (160 k-points, light settings) to 19 s (160 k-points, spin-polarised, light settings) on 4 vCPUs (AMD EPYC), summing to 61 s.", "r²SCAN single point (12 atoms, 480 k-points): 10 s on 16 vCPUs (AMD EPYC).", "r²SCAN relaxation (12 atoms, 192 k-points, 5 steps): 10 s on 16 vCPUs (AMD EPYC).", "r²SCAN single point with band energies (12 atoms, 240 k-points, bands at 193 k-points): 21 s on 16 vCPUs (Intel Xeon).", "r²SCAN single point with density of states (12 atoms, 135 k-points, 1,080-point k-mesh for the density of states): 12 s on 16 vCPUs (AMD EPYC).", "r²SCAN+SOC single point with density of states (12 atoms, 135 k-points, 1,080-point k-mesh for the density of states): 33 s on 16 vCPUs (AMD EPYC).", "Together these used 28 vCPU-minutes."]}}